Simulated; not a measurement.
{"formula": "Ir2AgB2", "space_group": "I4/mmm", "property": "orbital make-up of the electronic states", "method": {"name": "r²SCAN, with Löwdin's projections of the states", "program": "our DFT code", "known_error": "In our tests on 61 crystals, our DFT code and VASP agreed within 0.05 eV on a centre and 1 point on a share nine times in ten, but another choice of orbitals often changes a share by 10 to 60% of itself, and typically moves a centre by 0.1 eV, or by 0.3 for an early metal's d and 0.7 for a metal's p."}, "notes": ["Our DFT code projects the states on free atoms' orbitals, made orthogonal by Löwdin's method, and our own script averages over energy, so counts and shares are approximate.", "A shell's centre is the mean energy of the middle 80% of its filled states, over all its element's atoms, and its marks are the means around their 10% and 90% points. Its count includes its share of the bonds, so a formally empty shell has one too.", "Energies are from the Fermi level, and states are counted down to −12 eV, or −17 for B 2p. A shell may have gaps between its marks, so its centre is a mean and needn't be a level. Weight in a distant band can pull a mark far out, and the centre too.", "Densities of states are of both spins, and are converged to about 5%, except beside narrow peaks and in dips. Those at the Fermi level are averaged over about 0.1 eV, so beside a steep edge they take in its tail.", "The rest of the states lies in shells that aren't named, such as most elements' outer s, or in no orbital, as between the atoms. Most metals' empty p shells aren't projected on, so their neighbours' counts and shares take in part of that weight.", "These states are calculated without spin–orbit coupling, which would split Ir 5d."], "values": {"filled_shells": {"Ir 5d": {"electrons_per_atom": 7.9, "centre_eV": -3.52, "lower_mark_eV": -6.7, "upper_mark_eV": -1.1}, "Ag 4d": {"electrons_per_atom": 9.8, "centre_eV": -4.6, "lower_mark_eV": -5.9, "upper_mark_eV": -2.7}, "B 2p": {"electrons_per_atom": 2.3, "centre_eV": -5.85, "lower_mark_eV": -10.6, "upper_mark_eV": -1.7}}, "states_at_the_fermi_level_per_eV_per_atom": 0.25, "mean_states_per_eV_per_atom_in_ranges_from_the_fermi_level": {"−1.5 to 0 eV": 0.51, "−0.3 to 0 eV": 0.28, "0 to 0.3 eV": 0.23, "0 to 1.5 eV": 0.27}, "shares_at_the_fermi_level_percent": {"Ir 5d": 51, "B 2p": 21, "Ag 4d": 6, "the rest": 22}, "states_at_the_fermi_level_per_eV_per_atom_of_its_element": {"Ir 5d": 0.31, "Ag 4d": 0.072, "B 2p": 0.13}}, "structure": {"cell": {"a": 2.927, "c": 14.096}, "sites": [["Ir", "4e", 0, 0, 0.3581], ["Ag", "2a", 0, 0, 0], ["B", "4d", 0, 0.5, 0.25]], "relaxed_in": "r²SCAN", "starting_structure": "a calculated one from the Alexandria database"}, "ground_state": {"method": "r²SCAN", "program": "our DFT code", "energy_above_hull_meV_per_atom": 102, "magnetic_order": "none"}, "notes_on_the_results": {"notes": ["Within 1.5 eV of the Fermi level the density of states, per eV and atom and averaged over about 0.1 eV, is highest (0.74) at −0.95 eV. Within 1.5 eV of the Fermi level it is lowest (0.21) at +0.45 eV."]}, "run_times": {"this_property": ["Our DFT code, r²SCAN single point with density of states (5 atoms, 12×12×12 k-mesh, 23×23×23 k-mesh for the density of states): 22 s on 16 vCPUs (Intel Xeon)."]}}